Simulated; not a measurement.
{"fragment": "AlH(Me-amd)", "formula": "AlC4H10N2", "abbreviations": {"Me-amd": "N,N'-dimethylacetamidinate, C4H9N2"}, "face": "Ir(111)", "about": "Part of a network of reactions for the thermal atomic layer deposition of Ir on itself. The slab was cut from the crystal at rev-vdW-DF2's lattice (a = 3.859 Å), and is 11.1 Å thick, with its lowest 67% of atoms held. In rev-vdW-DF2's tests of this slab with Cl, CO and an adatom, a finer k-mesh than the energies' moved an energy of adsorption by up to 0.02 eV (1.0%), a wider cell (where the site was the same) by 0.05 eV (2.3%), and more held layers by 0.06 eV (2.9%), where the percentages are of those energies' mean size.", "method": "Plane-wave PAW DFT. rev-vdW-DF2 made the structures and vibrations, from starts that learned potentials proposed, and r²SCAN+rVV10, optB88-vdW and RPBE are single points on those structures. optB88-vdW is close kin to rev-vdW-DF2, so their agreement shows little, and RPBE has no dispersion, so it binds large fragments too weakly. A star marks what is adsorbed. Each fragment is alone in its cell on a clean face, where a film that grows is crowded and rough. Energies are electronic, with no zero-point energy unless they say so. The slab is Ir96, with its lowest 64 atoms held, in a cell of 1.03 nm² by 30 Å, with a dipole correction. Its k-mesh is 2×2 shifted for structures and 3×3 shifted for energies, which are extrapolated from a Gaussian smearing of 0.2 eV. Each energy had a search for lower electronic states. rev-vdW-DF2's also tested for a magnet, and the other methods have spin only where it found one. Free molecules and solids were relaxed in rev-vdW-DF2 too, in cells and meshes of their own, and each method has one cutoff for them and the slab. Atoms count as bonded within 1.22 times the sum of their covalent radii plus 0.1 Å, and hollows of different stacking aren't told apart. Wavenumbers are with the slab held still, so by the reduced mass the stretch of a bond to one of its atoms is too low, by up to about half where that atom is much the lighter.", "search": "The learned potential PET-MAD relaxed 112 starts, which were made by docking it at random sites. It then tried 96 changes to the lowest. Another learned potential relaxed 144 more starts. DFT relaxed 6 of the proposed structures. Its state came from none of those searches' starts, but from a second search or a saddle's descent.", "known_errors": ["Against 9 binding energies of H, O and small molecules on Ru, Rh and Ir, derived from measurements, the mean absolute error was 0.33 eV (29% of the mean size) in rev-vdW-DF2, 0.49 (43%) in r²SCAN+rVV10, 0.33 (29%) in optB88-vdW and 0.29 (25%) in RPBE. In rev-vdW-DF2, all of them were too strong. RPBE's error is mostly that of NH₃ and two alkanes, which it binds too weakly or not at all. In rev-vdW-DF2, 7 differences between them of over 0.2 eV (0.61 on average) were 25% off, and 100% had the right sign. So rev-vdW-DF2 missed our pass mark (0.2 eV and 25%, with differences under 50% off and 85% right in sign). Trends between faces are barely tested. No measured case had a halogen, a precursor or a large ligand, or was on Mo or a compound.", "In all 26 whole reactions that were checked against tabulated enthalpies (of metal halides, carbonyls and RuO₄), all four methods put the way from the gaseous precursor to the film too far uphill, by a mean 1.6 to 1.9 eV a molecule (47% to 57% of the mean size). Their spread doesn't show this error, and how it's shared among the steps is unknown.", "A random 75 early fragments were searched again, about three times as hard and from another seed. In rev-vdW-DF2 that found a state over 0.1 eV lower (3% of a mean formation energy) in 6 of them, by at most 0.8 eV. The larger ones among them had had about 50 to 65 starts on PET-MAD, where later ones have 112."], "first_starts_that_became_something_else_on_PET-MAD": {"Al(Me-amd)* + H*": 58}, "formation_energy_eV": {"reaction": "Al(solid) + 4 CH4(g) + 2 NH3(g) → AlH(Me-amd)* + 6 H2(g)", "rev-vdW-DF2": 0.43, "r²SCAN+rVV10": 0.58, "optB88-vdW": 0.22, "RPBE": 2.24, "range": "2.02 eV, 233% of their mean size (0.36 eV without RPBE)", "signs": "agree"}, "in_rev-vdW-DF2": {"bonded": "Al to 3 Ir; H to 1 Ir", "bonds_to_the_slab_Å": {"Al1–Ir(s)": [2.5, 2.55, 2.56], "H17–Ir(s)": [1.63]}, "own_bonds_Å": {"Al1–N6": 1.92, "C2–N6": 1.44, "Al1–C7": 2.34, "N6–C7": 1.34, "C7–C8": 1.49, "Al1–N12": 1.92, "C7–N12": 1.34, "N12–C13": 1.45}, "bader_charge_e": 1.24, "bader_charges_e": {"Al1": 2.25, "C2": 0.37, "N6": -1.36, "C7": 0.98, "C8": 0.02, "N12": -1.36, "C13": 0.37}, "work_function_eV": {"clean": 5.75, "with_it": 3.97}, "d_band_centre_of_the_bonded_atoms_when_clean_eV": -2.13, "largest_move_of_a_slab_atom_Å": 0.16, "wavenumbers_cm-1": "21 34 39 49 80 90 94 114 141 161 190 232 264 275 326 393 515 557 586 588 646 800 930 1011 1063 1086 1106 1126 1137 1255 1348 1381 1401 1416 1428 1438 1441 1442 1445 1496 1504 1977 2901 2904 2947 2951 2954 3001 3004 3016 3052", "poses_and_their_eV_above_it_on_the_structures_mesh": [["Al to 3 Ir; H to 1 Ir", 0.0], ["Al to 3 Ir; H to 1 Ir", 0.05], ["Al to 3 Ir; N to 1 Ir (×2); C to 1 Ir", 0.38], ["Al to 3 Ir; N to 1 Ir (×2)", 0.55], ["Al to 3 Ir; N to 1 Ir; H to 1 Ir", 0.61]], "structure_Å": "Al1 0.00 0.00 2.00; C2 1.68 -1.86 3.98; H3 2.70 -1.48 4.19; H4 1.76 -2.59 3.17; H5 1.31 -2.38 4.88; N6 0.78 -0.81 3.56; C7 0.48 0.28 4.28; C8 0.98 0.56 5.65; H9 2.00 0.97 5.59; H10 1.03 -0.36 6.25; H11 0.35 1.29 6.17; N12 -0.30 1.10 3.55; C13 -0.73 2.42 3.96; H14 0.11 3.10 4.16; H15 -1.32 2.85 3.14; H16 -1.38 2.38 4.85; H17 -1.76 -1.00 1.74; Ir(s) -1.46 -0.83 0.15; Ir(s) -0.04 1.61 0.02; Ir(s) 1.37 -0.83 0.02"}, "notes_on_the_results": {"doubts": ["It is 0.38 eV higher in rev-vdW-DF2 in the lowest pose found with no bond past the usual limit."]}, "run_times": ["a search for a fragment's poses with the learned potential PET-MAD (113 atoms): 898 s on 16 vCPUs (AMD EPYC).", "relaxations with a learned potential, and not DFT (113 atoms): 22 s on one shared H100.", "rev-vdW-DF2 relaxation of a slab, 7 runs (96 to 113 atoms): 58 to 770 s each on 16 vCPUs (AMD EPYC, Intel Xeon).", "rev-vdW-DF2 single point on a slab, with a search for lower electronic states, 3 runs (96 to 113 atoms): 37 to 517 s each on 16 vCPUs (AMD EPYC).", "r²SCAN+rVV10 single point on a slab, with a search for lower electronic states, 2 runs (96 to 113 atoms): 276 to 905 s each on 16 vCPUs (AMD EPYC, Intel Xeon).", "optB88-vdW single point on a slab, with a search for lower electronic states, 2 runs (96 to 113 atoms): 70 to 89 s each on 16 vCPUs (AMD EPYC).", "RPBE single point on a slab, with a search for lower electronic states, 2 runs (96 to 113 atoms): 52 to 121 s each on 16 vCPUs (AMD EPYC).", "rev-vdW-DF2 force constants of an adsorbate by finite differences in the DFT code, 3 runs (113 atoms): 874 to 1,786 s each on 16 vCPUs (AMD EPYC, Intel Xeon)."]}